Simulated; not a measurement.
{"formula": "Cu2Cr2O7", "space_group": "C2/c", "property": "orbital make-up of the electronic states", "method": {"name": "r²SCAN+U (U = 3 eV on Cu and 1 eV on Cr), with Löwdin's projections of the states", "program": "our DFT code", "known_error": "In our tests on eleven compounds of Cr to Ni, VASP's U, which acts on other orbitals than our DFT code's, gave the d states 1 to 9 points more of the valence edge, in one made the lowest empty state another band's, and moved the d states' centre up by up to 0.4 eV and the anion's p down by up to 0.6 in the five where those were compared, while another choice of orbitals often changes a share by 10 to 60% of itself."}, "notes": ["Our DFT code projects the states on free atoms' orbitals, made orthogonal by Löwdin's method, and our own script averages over energy, so counts and shares are approximate.", "A shell's centre is the mean energy of the middle 80% of its filled states, over all its element's atoms, and its marks are the means around their 10% and 90% points. Its count includes its share of the bonds, so a formally empty shell has one too.", "What a shell has below the lowest energy that is counted, as in the 2s bands of N, O and F, is left out, so its count can be short.", "Energies are from the valence-band top, and states are counted down to −12 eV. A shell may have gaps between its marks, so its centre is a mean and needn't be a level. Weight in a distant band can pull a mark far out, and the centre too.", "The U lowers the filled states of the shell that it acts on and raises the empty ones, so these figures depend on its size.", "The shares of the highest filled and the lowest empty state are means over any states that are degenerate with them. Those within 0.3 eV can differ, since a flatter band nearby can outweigh that state.", "The rest of the states lies in shells that aren't named, such as most elements' outer s, or in no orbital, as between the atoms. Most metals' empty p shells aren't projected on, so their neighbours' counts and shares take in part of that weight.", "The remaining notes are on the crystal's structure and ground state.", "In our tests on ten oxides and oxychlorides of divalent Cu, the gap in r²SCAN with a U missed measured ones by 0.4 eV on average, and was from 1.0 too narrow to 0.4 too wide.", "r²SCAN+U can choose the wrong magnetic order, or give one to a crystal that really has none."], "caution": "The crystal's structure or ground state is in some doubt; see the notes after the results.", "values": {"filled_shells": {"Cu 3d": {"electrons_per_atom": 9.2, "centre_eV": -4.1, "lower_mark_eV": -6.5, "upper_mark_eV": -2.2}, "Cr 3d": {"electrons_per_atom": 3.9, "centre_eV": -4.99, "lower_mark_eV": -6.8, "upper_mark_eV": -1.3}, "O 2p": {"electrons_per_atom": 4.8, "centre_eV": -4.47, "lower_mark_eV": -6.7, "upper_mark_eV": -2.1}}, "shares_within_0.3_eV_of_the_valence_band_top_percent": {"Cr 3d": 45, "O 2p": 42, "Cu 3d": 7, "the rest": 6}, "shares_within_0.3_eV_of_the_conduction_band_bottom_percent": {"Cr 3d": 41, "O 2p": 28, "Cu 3d": 23, "the rest": 8}, "shares_of_the_highest_filled_state_percent": {"O 2p": 46, "Cr 3d": 46, "Cu 3d": 4, "the rest": 4}, "shares_of_the_lowest_empty_state_percent": {"Cr 3d": 41, "Cu 3d": 26, "O 2p": 25, "the rest": 8}}, "structure": {"cell": {"a": 7.492, "b": 8.102, "c": 10.075, "beta": 111.55}, "sites": [["Cu", "8f", 0.1916, 0.0706, 0.4893], ["Cr", "8f", 0.2298, 0.2697, 0.7875], ["O", "4e", 0, 0.6481, 0.25], ["O", "8f", 0.1225, 0.0895, 0.103], ["O", "8f", 0.2314, 0.2471, 0.368], ["O", "8f", 0.248, 0.404, 0.1272]], "relaxed_in": "r²SCAN+U (U = 3 eV on Cu and 1 eV on Cr)", "starting_structure": "a guess, made by putting other elements into another crystal's structure, and relaxing or resizing it with learned potentials"}, "ground_state": {"method": "r²SCAN+U", "program": "our DFT code", "energy_above_hull_meV_per_atom": 72, "magnetic_order": "ferrimagnetic"}, "notes_on_the_results": {"notes": ["The remaining notes are on the crystal's structure and ground state.", "Another structure of this formula, one built by analogy in space group Fdd2, lies 10 meV per atom below the crystal.", "The electrons with a U may settle in several states, and this is the lowest that a search found in this cell."]}, "run_times": {"this_property": ["Our DFT code, r²SCAN+U single point with density of states (22 atoms, 196 k-points, 726-point k-mesh for the density of states, spin-polarised): 2.1 min on 16 vCPUs (AMD EPYC)."]}}